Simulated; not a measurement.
{"formula": "Fe7Al2", "space_group": "P-3m1", "property": "plasma frequency and Fermi velocity", "method": {"name": "r²SCAN", "program": "The DFT code and BoltzTraP2 26.3.1", "known_error": "In our tests on 28 metals, its plasma frequencies missed the measured ones by 13% in the median and were mostly too high, most of all in the magnets Fe and FeSn, at 1.7 and 2.6 times the measured."}, "notes": ["BoltzTraP2 interpolated the bands from 4712 irreducible k-points. The sums over the Fermi surface are at 300 K, without spin–orbit coupling. The plasma frequency is Drude's, unscreened. All electrons are taken to have one mean free path λ, which isn't calculated. Correlations that make electrons heavier are left out.", "These are the figures of the magnetic order that is given, and can change much with that order.", "The remaining notes are on the crystal's structure and ground state.", "r²SCAN puts the magnetic metals Cr, Fe and Co too low in energy beside many of their compounds, so one that has been made can seem unstable, most of all where that element is among its competing phases.", "r²SCAN can give a metal moments that are too large, or that the real one lacks, and can choose the wrong order."], "structure": {"cell": {"a": 4.098, "c": 7.458}, "sites": [["Fe", "1a", 0, 0, 0], ["Fe", "2c", 0, 0, 0.3398], ["Fe", "2d", "1/3", "2/3", 0.1058], ["Fe", "2d", "1/3", "2/3", 0.4315], ["Al", "2d", "1/3", "2/3", 0.7704]], "relaxed_in": "r²SCAN", "starting_structure": "a guess, made by putting other elements into another crystal's structure, and relaxing or resizing it with learned potentials"}, "values": {"plasma_frequency_eV": 5.32, "rms_fermi_velocity_1e5_m_per_s": 4.81, "resistivity_times_mean_free_path_1e-16_ohm_m2": 11.5, "lowest_plasma_frequency_eV": 4.6, "highest_plasma_frequency_eV": 5.64, "resistivity_times_mean_free_path_along_best_axis_1e-16_ohm_m2": 10.3, "resistivity_times_mean_free_path_along_worst_axis_1e-16_ohm_m2": 14.9, "spin_polarisation_of_current_percent": 81}, "ground_state": {"method": "r²SCAN", "program": "dft", "energy_above_hull_meV_per_atom": 9, "magnetic_order": "ferromagnetic"}, "notes_on_the_results": {"notes": ["The plasma frequency is 5.64 eV in the ab plane and 4.60 along c, with a root mean square of 5.32.", "The resistivity times λ is 10.3 × 10⁻¹⁶ Ω m² in the ab plane and 14.9 along c, with a harmonic mean of 11.5.", "The mean plasma frequency is 5.06 eV for the majority spin and 1.65 eV for the minority spin, which add in squares. In these sums the two spins have 0.16 and 0.40 states per eV and atom, with root-mean-square velocities of 8.52 and 1.77 × 10⁵ m/s. With one relaxation time, the current's spin polarisation is 81%, in favour of the majority spin."]}, "run_times": {"this_property": ["r²SCAN single point with band energies, 22 runs (9 atoms, 972 k-points, spin-polarised): from 12 s (bands at 94 k-points) to 31 s (bands at 471 k-points) on 16 vCPUs (AMD EPYC), summing to 7.2 min.", "BoltzTraP2, band interpolation and Boltzmann transport, 4 runs (9 atoms): from 22 s (13 bands, 94 irreducible k-points) to 49 s (15 bands, 1,700 irreducible k-points) on 4 vCPUs (AMD EPYC), summing to 2.1 min.", "BoltzTraP2, band interpolation and Boltzmann transport (9 atoms, 15 bands, 4,712 irreducible k-points): 99 s on 32 vCPUs (AMD EPYC).", "Together these used 3.0 vCPU-hours."]}}